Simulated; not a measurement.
{"formula": "Fe9O10", "space_group": "P-1", "property": "electric field gradients and quadrupole couplings", "method": {"name": "r²SCAN+U (U = 2.5 eV on Fe)", "program": "dft", "known_error": "In our tests on 74 crystals, none a known magnet or with a U, 83 quadrupole couplings lay typically 10% from the measured ones, but small ones can be far off, and in four salts with nearly degenerate d orbitals Fe's Mössbauer splittings were mostly 1.6 to 3 times too large."}, "notes": ["The gradients are for atoms at rest. Vzz is the tensor's principal value of largest size. A coupling is the size of eQVzz/h, for the isotope's tabulated quadrupole moment Q (Stone, IAEA, INDC(NDS)-0833, 2021). A site's number counts its element's sites in the structure's order.", "The gradients are those of the magnetic state, whose order, uneven filling of the orbitals or slight distortion can give a site a gradient or an asymmetry that the structure's symmetry forbids. Where it makes a site's atoms differ, the largest is given. An NQR line leaves out the hyperfine field of that order, which would split it.", "The remaining notes are on the crystal's structure and ground state.", "In our tests on oxides, the gap in r²SCAN with a U missed measured ones by 0.5 eV on average, and was about as often too wide as too narrow.", "r²SCAN+U can choose the wrong magnetic order, or give one to a crystal that really has none."], "caution": "Some of these results are doubtful; see the notes after them.", "structure": {"cell": {"a": 5.263, "b": 6.1, "c": 6.821, "alpha": 103.55, "beta": 97.33, "gamma": 107.57}, "sites": [["Fe", "1a", 0, 0, 0], ["Fe", "2i", 0.1928, 0.8909, 0.3869], ["Fe", "2i", 0.2004, 0.4022, 0.3845], ["Fe", "2i", 0.3705, 0.7906, 0.8011], ["Fe", "2i", 0.4134, 0.3057, 0.8039], ["O", "2i", 0.1101, 0.9481, 0.7036], ["O", "2i", 0.1197, 0.4406, 0.6797], ["O", "2i", 0.3197, 0.329, 0.1122], ["O", "2i", 0.3304, 0.8656, 0.0975], ["O", "2i", 0.4992, 0.2341, 0.4827]], "relaxed_in": "r²SCAN+U (U = 2.5 eV on Fe)", "starting_structure": "a calculated one from the Materials Project"}, "values": {"sites": {"Fe1": {"Vzz_1e21_V_per_m2": 14.9, "asymmetry": 0.27}, "Fe2": {"Vzz_1e21_V_per_m2": 16.9, "asymmetry": 0.11}, "Fe3": {"Vzz_1e21_V_per_m2": 13.3, "asymmetry": 0.18}, "Fe4": {"Vzz_1e21_V_per_m2": -1.95, "asymmetry": 0.98}, "Fe5": {"Vzz_1e21_V_per_m2": 16.6, "asymmetry": 0.27}, "O1": {"Vzz_1e21_V_per_m2": 1.16, "asymmetry": 0.83, "Vzz_axis": "at 30° to its shortest bond (to Fe)", "isotope": "17O", "quadrupole_coupling_size_MHz": 0.715, "highest_NQR_line_MHz": 0.195}, "O2": {"Vzz_1e21_V_per_m2": -2.7, "asymmetry": 0.45, "Vzz_axis": "towards a neighbouring Fe", "isotope": "17O", "quadrupole_coupling_size_MHz": 1.67, "highest_NQR_line_MHz": 0.484}, "O3": {"Vzz_1e21_V_per_m2": -1.48, "asymmetry": 0.51, "Vzz_axis": "at 85° to its shortest bond (to Fe)", "isotope": "17O", "quadrupole_coupling_size_MHz": 0.913, "highest_NQR_line_MHz": 0.262}, "O4": {"Vzz_1e21_V_per_m2": -1.77, "asymmetry": 0.97, "isotope": "17O", "quadrupole_coupling_size_MHz": 1.1, "highest_NQR_line_MHz": 0.291}, "O5": {"Vzz_1e21_V_per_m2": -1.16, "asymmetry": 0.99, "isotope": "17O", "quadrupole_coupling_size_MHz": 0.715, "highest_NQR_line_MHz": 0.189}}}, "ground_state": {"method": "r²SCAN+U", "program": "dft", "energy_above_hull_meV_per_atom": 42, "magnetic_order": "ferrimagnetic"}, "notes_on_the_results": {"notes": ["By Löwdin's projections, O2's p orbital along the axis of Vzz holds 1.80 electrons, and the two across it 1.74 each on average; O3's p orbital along the axis of Vzz holds 1.78 electrons, and the two across it 1.75 each on average; O4's p orbital along the axis of Vzz holds 1.77 electrons, and the two across it 1.74 each on average. These counts move charge from anions to cations, so they compare only between sites with like neighbours, and to about 0.03 electron. In our tests an imbalance of under 0.2 electron followed the gradient poorly.", "Where the asymmetry is near 1, Vzz's sign and axis say little.", "The remaining notes are on the crystal's structure and ground state.", "The lowest calculated mixture of competing phases rests on the fitted energy of Fe, with which that metal's compounds are usually off by 0.1 eV for each of its atoms, and seldom by over 0.3. Alloys and other metal-rich compounds of Fe are left out in r²SCAN+U, and one of them might lower the mixture.", "The electrons with a U may settle in several states, and this is the lowest that a search found in this cell."]}, "run_times": {"this_property": ["r²SCAN+U single point with electric field gradients (19 atoms, 210 k-points, spin-polarised): 69 s on 16 vCPUs (AMD EPYC).", "r²SCAN+U single point (19 atoms, 210 k-points, spin-polarised): 74 s on 16 vCPUs (AMD EPYC).", "Together these used 38 vCPU-minutes."]}}